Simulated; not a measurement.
{"formula": "Sr2Pd3PtSb4", "space_group": "P-4m2", "property": "Mössbauer parameters", "of": {"nucleus": "121Sb"}, "method": {"name": "r²SCAN", "program": "dft", "known_error": "In our tests its isomer shifts missed 16 measured ones by 0.5 mm/s on average, and its quadrupole couplings missed 83 measured ones of various elements, three of them Sb's, by 10% in the median."}, "notes": ["The parameters are for atoms at rest. Velocities are for the γ ray of 37.13 keV. The coupling is eQVzz, for the ground level's tabulated quadrupole moment Q of −543 mb (Stone, IAEA, INDC(NDS)-0833, 2021). A site's number counts its element's sites in the structure's order.", "The isomer shift is against InSb, from the density at the nucleus by a straight line that is fitted to the measured shifts of 16 sites. In our tests that line put InSb itself at +0.47 mm/s, and not at zero. How well it ranks similar crystals hasn't been tested.", "Spin–orbit coupling is left out, which can move the gradients at and beside Pt and Sb. In our tests it moved some heavy elements' by next to nothing, and Bi's in Bi₂Se₃ by over half."], "structure": {"cell": {"a": 4.679, "c": 10.711}, "sites": [["Sr", "2g", 0, 0.5, 0.2408], ["Pd", "1a", 0, 0, 0], ["Pd", "2g", 0, 0.5, 0.6282], ["Pt", "1b", 0.5, 0.5, 0], ["Sb", "1c", 0.5, 0.5, 0.5], ["Sb", "1d", 0, 0, 0.5], ["Sb", "2g", 0, 0.5, 0.8746]], "relaxed_in": "r²SCAN", "starting_structure": "a calculated one from the Alexandria database"}, "values": {"sites": {"Sb1": {"isomer_shift_mm_per_s": -0.9, "quadrupole_coupling_mm_per_s": 8.85, "Vzz_1e21_V_per_m2": -20.2, "asymmetry": 0, "Vzz_axis": "along c"}, "Sb2": {"isomer_shift_mm_per_s": -0.84, "quadrupole_coupling_mm_per_s": 8.62, "Vzz_1e21_V_per_m2": -19.7, "asymmetry": 0, "Vzz_axis": "along c"}, "Sb3": {"isomer_shift_mm_per_s": 1.44, "quadrupole_coupling_mm_per_s": 1.42, "Vzz_1e21_V_per_m2": -3.24, "asymmetry": 0.26, "Vzz_axis": "at right angles to c"}}, "mean_isomer_shift_mm_per_s": 0.29}, "ground_state": {"method": "r²SCAN", "program": "dft", "energy_above_hull_meV_per_atom": 12, "magnetic_order": "none"}, "notes_on_the_results": {"notes": ["By Löwdin's projections, Sb1's valence shell holds 1.63 s and 3.38 p electrons, of which the p orbital along the axis of Vzz holds 1.29 electrons, and the two across it 1.05 each on average; Sb2's valence shell holds 1.63 s and 3.39 p electrons, of which the p orbital along the axis of Vzz holds 1.29 electrons, and the two across it 1.05 each on average; Sb3's valence shell holds 1.52 s and 3.52 p electrons, of which the p orbital along the axis of Vzz holds 1.20 electrons, and the two across it 1.16 each on average. These counts move charge from anions to cations, so they compare only between sites with like neighbours, and to about 0.03 electron. In our tests such counts followed large changes of a gradient, but not always those of about 10%. In a few test crystals an s electron was worth about −19 mm/s of shift, and a p electron +1."]}, "run_times": {"this_property": ["r²SCAN single point with electric field gradients (10 atoms, 1,620 k-points): 31 s on 16 vCPUs (AMD EPYC).", "r²SCAN single point with electric field gradients (10 atoms, 784 k-points): 63 s on 4 vCPUs (AMD EPYC).", "r²SCAN single point (10 atoms, 384 k-points): 53 s on 4 vCPUs (AMD EPYC).", "Together these used 16 vCPU-minutes."]}}